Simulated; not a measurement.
{"formula": "C28H18N6O10Zn2", "space_group": "P-1", "property": "band gap", "method": {"name": "HSE06, without phonons or spin–orbit coupling, but for the values that name the coupling", "program": "dft", "known_error": "In our tests on 150 semiconductors to which it gave 1 to 4 eV, HSE06 missed the measured gap by 0.3 eV on average, and was up to about 1 eV too narrow in ionic ones."}, "notes": ["Coordinates of k are in the reciprocal axes of the conventional cell."], "structure": {"cell": {"a": 7.357, "b": 9.666, "c": 10.228, "alpha": 93.74, "beta": 110.16, "gamma": 109.75}, "sites": [["Zn", "2i", 0.2459, 0.0434, 0.4441], ["C", "2i", 0.0186, 0.3659, 0.4578], ["C", "2i", 0.021, 0.2312, 0.7841], ["C", "2i", 0.041, 0.8412, 0.0344], ["C", "2i", 0.058, 0.2297, 0.4172], ["C", "2i", 0.162, 0.6397, 0.5213], ["C", "2i", 0.1766, 0.5051, 0.4784], ["C", "2i", 0.2172, 0.4205, 0.0108], ["C", "2i", 0.2394, 0.5446, 0.9484], ["C", "2i", 0.3269, 0.4314, 0.1549], ["C", "2i", 0.338, 0.7867, 0.5428], ["C", "2i", 0.3787, 0.6856, 0.0327], ["C", "2i", 0.4602, 0.5733, 0.2367], ["C", "2i", 0.4726, 0.0524, 0.9526], ["C", "2i", 0.4885, 0.7008, 0.1779], ["O", "2i", 0.046, 0.1952, 0.2955], ["O", "2i", 0.1236, 0.1648, 0.5196], ["O", "2i", 0.3173, 0.9077, 0.5745], ["O", "2i", 0.3937, 0.8008, 0.9642], ["O", "2i", 0.5021, 0.2202, 0.4723], ["N", "2i", 0.0747, 0.2775, 0.9245], ["N", "2i", 0.1197, 0.9068, 0.2571], ["N", "2i", 0.16, 0.9538, 0.1426], ["H", "2i", 0.0328, 0.8371, 0.9266], ["H", "2i", 0.0903, 0.2947, 0.7188], ["H", "2i", 0.1492, 0.5364, 0.837], ["H", "2i", 0.3152, 0.5103, 0.4604], ["H", "2i", 0.308, 0.3324, 0.2011], ["H", "2i", 0.3078, 0.037, 0.9224], ["H", "2i", 0.4036, 0.1909, 0.7548], ["H", "2i", 0.4525, 0.4125, 0.6507], ["H", "2i", 0.4991, 0.9677, 0.1435]], "relaxed_in": "r²SCAN+rVV10", "starting_structure": "a measured one from the Crystallography Open Database"}, "values": {"band_gap_eV": 3.24, "gap_type": "direct", "valence_top_at": "zone-boundary point k = (0, 0.5, 0)", "conduction_bottom_at": "zone-boundary point k = (0, 0.5, 0)", "least_direct_gap_eV": 3.24, "band_gap_with_spin_orbit_eV": 3.24}, "ground_state": {"method": "r²SCAN+rVV10", "program": "dft", "energy_above_hull_meV_per_atom": 250, "band_gap_eV": 2.5, "magnetic_order": "none"}, "notes_on_the_results": {"notes": ["Spin–orbit coupling doesn't change the gap in r²SCAN on this structure, and so is taken not to change HSE06's."]}, "run_times": {"this_property": ["HSE06 single point with band energies (64 atoms, 18 k-points, bands at 6 k-points): 47 s on 32 vCPUs (AMD EPYC).", "r²SCAN single point, 2 runs (64 atoms): 8 s (18 k-points) and 30 s (72 k-points) on 16 vCPUs (AMD EPYC).", "r²SCAN single point with band energies, 2 runs (64 atoms, 18 k-points): 14 s (bands at 16 k-points) and 31 s (bands at 76 k-points) on 16 vCPUs (AMD EPYC).", "r²SCAN+SOC single point with band energies (64 atoms, 18 k-points, with a search for the band edges over many further k-points): 31 s on 16 vCPUs (AMD EPYC).", "Together these used 55 vCPU-minutes.", "Of these, the runs added for a study of the band edges with spin–orbit coupling (methods run: r²SCAN, r²SCAN+SOC) used 30 vCPU-minutes.", "A calculation may also rest on runs that weren't added for it."]}}